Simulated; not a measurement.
{"formula": "Ni2Ge(BO3)2", "space_group": "R-3", "property": "effective masses", "method": {"name": "r²SCAN+U+rVV10 without spin–orbit coupling or phonons, as the bare bands' conductivity masses, averaged over each edge's carriers at 300 K", "program": "The DFT code and BoltzTraP2 26.3.1"}, "notes": ["A carrier's mass is the harmonic mean over directions.", "The distance to the next band is the least at one k-point, among the states within 0.1 eV of the edge.", "The moments are held in their order, which a real crystal may have lost at 300 K. Another order, even of nearly the same energy, can halve or double a heavy mass.", "These masses can depend strongly on the U, and with the same U two codes differed by a quarter in one of our tests. Real carriers in such a crystal may hop as small polarons, which are left out.", "Coordinates of k are in the reciprocal axes of the conventional cell.", "The remaining notes are on the crystal's structure and ground state.", "In our tests on oxides of divalent Mn or Ni, the gap in r²SCAN with a U was mostly too narrow, by up to 1.8 eV.", "r²SCAN+U+rVV10 can choose the wrong magnetic order, or give one to a crystal that really has none."], "caution": "Some of these results are doubtful; see the notes after them.", "values": {"electron_mass_mₑ": 12, "electron_masses_by_direction_mₑ": {"in the ab plane": 9.6, "along c": 24}, "electron_density_of_states_mass_mₑ": 22, "effective_density_of_conduction_states_at_300_K_per_cm3": 2.6e+21, "conduction_bottom_at": "near k = (0.57, −0.22, 0.71)", "distance_to_the_next_conduction_band_of_its_spin_eV": 0.05, "hole_mass_mₑ": 4.3, "hole_masses_by_direction_mₑ": {"in the ab plane": 3.6, "along c": 6.9}, "hole_density_of_states_mass_mₑ": 14, "effective_density_of_valence_states_at_300_K_per_cm3": 1.2e+21, "valence_top_at": "near k = (0.23, 0.43, 0.63)", "distance_to_the_next_valence_band_of_its_spin_eV": 1.0}, "structure": {"cell": {"a": 4.733, "c": 17.19}, "sites": [["Ni", "6c", 0, 0, 0.1744], ["Ge", "3a", 0, 0, 0], ["B", "6c", 0, 0, 0.4272], ["O", "18f", 0.0104, 0.2978, 0.5714]], "relaxed_in": "r²SCAN+U+rVV10 (U = 2.4 eV on Ni)", "starting_structure": "a calculated one from the Alexandria database"}, "ground_state": {"method": "r²SCAN+U+rVV10", "program": "dft", "energy_above_hull_meV_per_atom": 237, "magnetic_order": "antiferromagnetic"}, "notes_on_the_results": {"notes": ["The remaining notes are on the crystal's structure and ground state.", "The crystal's relaxation began in space group P-3 with 11 atoms in the primitive cell, and didn't keep that symmetry.", "The lowest calculated mixture of competing phases rests on the fitted energy of Ni, with which that metal's compounds are usually off by 0.1 eV for each of its atoms, and seldom by over 0.3. Alloys and other metal-rich compounds of Ni are left out in r²SCAN+U+rVV10, and one of them might lower the mixture."], "on_the_method": {"known_error": "We have no test on magnets or on bands as narrow as its electrons' and holes', whose masses depend strongly on the functional and the U, and whose real carriers often hop as small polarons."}}, "run_times": {"this_property": ["r²SCAN+U+rVV10 single point with band energies, 5 runs (11 atoms, 360 k-points, spin-polarised): from 26 s (bands at 2 k-points) to 55 s (bands at 295 k-points) on 16 vCPUs (AMD EPYC), summing to 3.4 min.", "BoltzTraP2, band interpolation and Boltzmann transport (11 atoms, 6 bands, 526 irreducible k-points): 9 s on 4 vCPUs (AMD EPYC).", "Together these used 55 vCPU-minutes."]}}